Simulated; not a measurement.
{"formula": "La2CoSnO6", "space_group": "C2/m", "property": "electric field gradients and quadrupole couplings", "method": {"name": "r²SCAN+U (U = 2.3 eV on Co)", "program": "dft", "known_error": "In our tests on 74 crystals, none a known magnet or with a U, 83 quadrupole couplings lay typically 10% from the measured ones, but small ones can be far off, and in four salts with nearly degenerate d orbitals Fe's Mössbauer splittings were mostly 1.6 to 3 times too large."}, "notes": ["The gradients are for atoms at rest. Vzz is the tensor's principal value of largest size. A coupling is the size of eQVzz/h, for the isotope's tabulated quadrupole moment Q (Stone, IAEA, INDC(NDS)-0833, 2021). A site's number counts its element's sites in the structure's order.", "Spin–orbit coupling is left out, which can move the gradients at and beside Sn. In our tests it moved some heavy elements' by next to nothing, and Bi's in Bi₂Se₃ by over half.", "The gradients are those of the magnetic state, whose order, uneven filling of the orbitals or slight distortion can give a site a gradient or an asymmetry that the structure's symmetry forbids. Where it makes a site's atoms differ, the largest is given. An NQR line leaves out the hyperfine field of that order, which would split it.", "The remaining notes are on the crystal's structure and ground state.", "In our tests on oxides, the gap in r²SCAN with a U missed measured ones by 0.5 eV on average, and was about as often too wide as too narrow.", "r²SCAN+U can choose the wrong magnetic order, or give one to a crystal that really has none."], "caution": "The crystal's structure or ground state is in some doubt; see the notes after the results.", "values": {"sites": {"La": {"Vzz_1e21_V_per_m2": -14.5, "asymmetry": 0.72, "isotope": "139La", "quadrupole_coupling_size_MHz": 72.2, "highest_NQR_line_MHz": 14.6}, "Co": {"Vzz_1e21_V_per_m2": 9.68, "asymmetry": 0.53, "Vzz_axis": "at 55° to its shortest bond (to O)", "isotope": "59Co", "quadrupole_coupling_size_MHz": 98.3, "highest_NQR_line_MHz": 20.5}, "Sn": {"Vzz_1e21_V_per_m2": -2.03, "asymmetry": 0.66}, "O1": {"Vzz_1e21_V_per_m2": 5.61, "asymmetry": 0.26, "isotope": "17O", "quadrupole_coupling_size_MHz": 3.47, "highest_NQR_line_MHz": 1.03}, "O2": {"Vzz_1e21_V_per_m2": 5.09, "asymmetry": 0.1, "isotope": "17O", "quadrupole_coupling_size_MHz": 3.15, "highest_NQR_line_MHz": 0.944}}}, "structure": {"cell": {"a": 9.898, "b": 5.653, "c": 5.701, "beta": 124.74}, "sites": [["La", "4i", 0.2515, 0, 0.7672], ["Co", "2a", 0, 0, 0], ["Sn", "2d", 0, 0.5, 0.5], ["O", "4i", 0.2562, 0, 0.3584], ["O", "8j", 0.0586, 0.2506, 0.8058]], "relaxed_in": "r²SCAN+U (U = 2.3 eV on Co)", "starting_structure": "a calculated one from the Alexandria database"}, "ground_state": {"method": "r²SCAN+U", "program": "dft", "energy_above_hull_meV_per_atom": 13, "magnetic_order": "antiferromagnetic"}, "notes_on_the_results": {"notes": ["By Löwdin's projections, Co's d orbitals hold 7.22 electrons, and dxy + dx²−y² − (dxz + dyz)/2 − dz² is +0.38, with z along the axis of Vzz. These counts move charge from anions to cations, so they compare only between sites with like neighbours, and to about 0.03 electron. A positive imbalance makes Vzz more positive, but uneven p orbitals, which aren't counted, often outweigh it.", "The remaining notes are on the crystal's structure and ground state.", "The electrons with a U may settle in several states, and this is the lowest that a search found in this cell."]}, "run_times": {"this_property": ["r²SCAN+U single point with electric field gradients (20 atoms, 192 k-points, spin-polarised): 71 s on 16 vCPUs (AMD EPYC).", "r²SCAN+U single point (20 atoms, 192 k-points, spin-polarised): 84 s on 16 vCPUs (AMD EPYC).", "Together these used 41 vCPU-minutes."]}}